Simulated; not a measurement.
{"formula": "CuMnSn2Te5", "space_group": "Cmc2_1", "property": "orbital make-up of the electronic states", "method": {"name": "r²SCAN+rVV10, with Löwdin's projections of the states", "program": "our DFT code", "known_error": "In our tests on 61 crystals, our DFT code and VASP agreed within 0.05 eV on a centre and 1 point on a share nine times in ten, but another choice of orbitals often changes a share by 10 to 60% of itself, and typically moves a centre by 0.1 eV, or by 0.3 for an early metal's d and 0.7 for a metal's p."}, "notes": ["Our DFT code projects the states on free atoms' orbitals, made orthogonal by Löwdin's method, and our own script averages over energy, so counts and shares are approximate.", "A shell's centre is the mean energy of the middle 80% of its filled states, over all its element's atoms, and its marks are the means around their 10% and 90% points. Its count includes its share of the bonds, so a formally empty shell has one too.", "Energies are from the Fermi level, and states are counted down to −12 eV, or −17 for Sn 5s, Sn 5p, Te 5s and Te 5p. A shell may have gaps between its marks, so its centre is a mean and needn't be a level. Weight in a distant band can pull a mark far out, and the centre too.", "Densities of states are of both spins, and are converged to about 5%, except beside narrow peaks and in dips. Those at the Fermi level are averaged over about 0.1 eV, so beside a steep edge they take in its tail.", "The rest of the states lies in shells that aren't named, such as most elements' outer s, or in no orbital, as between the atoms. Most metals' empty p shells aren't projected on, so their neighbours' counts and shares take in part of that weight.", "These states are calculated without spin–orbit coupling, which would split Sn 5p and Te 5p.", "The remaining notes are on the crystal's structure and ground state.", "A non-collinear magnetic order, of which none was calculated, may be lower.", "r²SCAN+rVV10 can give a metal moments that are too large, or that the real one lacks, and can choose the wrong order."], "values": {"filled_shells": {"Cu 3d": {"electrons_per_atom": 9.7, "centre_eV": -2.75, "lower_mark_eV": -3.8, "upper_mark_eV": -1.4}, "Mn 3d": {"electrons_per_atom": 5.5, "centre_eV": -3.33, "lower_mark_eV": -4.4, "upper_mark_eV": -1.6}, "Sn 5s": {"electrons_per_atom": 1.8, "centre_eV": -6.25, "lower_mark_eV": -9.6, "upper_mark_eV": -1.3}, "Sn 5p": {"electrons_per_atom": 2.0, "centre_eV": null, "lower_mark_eV": null, "upper_mark_eV": -0.9}, "Te 5s": {"electrons_per_atom": 1.8, "centre_eV": -11.26, "lower_mark_eV": -12.2, "upper_mark_eV": -7.3}, "Te 5p": {"electrons_per_atom": 4.4, "centre_eV": -2.76, "lower_mark_eV": -5.4, "upper_mark_eV": -0.6}}, "states_at_the_fermi_level_per_eV_per_atom": 0.49, "mean_states_per_eV_per_atom_in_ranges_from_the_fermi_level": {"−1.5 to 0 eV": 0.66, "−0.3 to 0 eV": 0.52, "0 to 0.3 eV": 0.45, "0 to 1.5 eV": 0.28}, "shares_at_the_fermi_level_percent": {"Te 5p": 67, "Cu 3d": 8, "Mn 3d": 7, "Sn 5p": 7, "Sn 5s": 6, "Te 5s": 1, "the rest": 3}, "states_at_the_fermi_level_per_eV_per_atom_of_its_element": {"Cu 3d": 0.36, "Mn 3d": 0.3, "Sn 5s": 0.13, "Sn 5p": 0.15, "Te 5s": 0.012, "Te 5p": 0.6}}, "structure": {"cell": {"a": 4.053, "b": 18.257, "c": 13.663}, "sites": [["Cu", "4a", 0, 0.0857, 0], ["Mn", "4a", 0, 0.2815, 0.4262], ["Sn", "4a", 0, 0.398, 0.1809], ["Sn", "4a", 0, 0.3997, 0.8143], ["Te", "4a", 0, 0.0203, 0.1646], ["Te", "4a", 0, 0.1338, 0.4629], ["Te", "4a", 0, 0.2159, 0.0621], ["Te", "4a", 0, 0.2332, 0.7851], ["Te", "4a", 0, 0.4385, 0.3938]], "relaxed_in": "r²SCAN+rVV10", "starting_structure": "a calculated one from the Alexandria database"}, "ground_state": {"method": "r²SCAN+rVV10", "program": "our DFT code", "energy_above_hull_meV_per_atom": 87, "magnetic_order": "ferromagnetic"}, "notes_on_the_results": {"notes": ["Part of Sn 5p lies far down, among the s bands, which pull its lower mark down to −11.1 eV, and can pull its centre too, which comes out at −3.82 eV, so neither is given as a value.", "Within 1.5 eV of the Fermi level the density of states, per eV and atom and averaged over about 0.1 eV, is highest (0.87) at −1.45 eV. Within 1.5 eV of the Fermi level it is lowest (0.071) at +1.15 eV."]}, "run_times": {"this_property": ["Our DFT code, r²SCAN+rVV10 single point with density of states (18 atoms, 243 k-points, 1,445-point k-mesh for the density of states, spin-polarised): 19 min on 16 vCPUs (Intel Xeon)."]}}